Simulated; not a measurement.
{"formula": "CuZn", "space_group": "Pnma", "property": "plasma frequency and Fermi velocity", "method": {"name": "r²SCAN", "program": "The DFT code and BoltzTraP2 26.3.1", "known_error": "In our tests on 28 metals, its plasma frequencies missed the measured ones by 13% in the median and were mostly too high, most of all in the magnets Fe and FeSn, at 1.7 and 2.6 times the measured."}, "notes": ["BoltzTraP2 interpolated the bands from 2299 irreducible k-points. The sums over the Fermi surface are at 300 K, without spin–orbit coupling. The plasma frequency is Drude's, unscreened. All electrons are taken to have one mean free path λ, which isn't calculated. Correlations that make electrons heavier are left out."], "caution": "The crystal's structure or ground state is in some doubt; see the notes after the results.", "structure": {"cell": {"a": 4.583, "b": 4.223, "c": 5.144}, "sites": [["Cu", "4c", 0.0874, 0.25, 0.1261], ["Zn", "4c", 0.0953, 0.25, 0.6242]], "relaxed_in": "r²SCAN", "starting_structure": "a calculated one from the Alexandria database"}, "values": {"plasma_frequency_eV": 8.86, "rms_fermi_velocity_1e5_m_per_s": 11.5, "resistivity_times_mean_free_path_1e-16_ohm_m2": 7.58, "lowest_plasma_frequency_eV": 8.37, "highest_plasma_frequency_eV": 9.64, "resistivity_times_mean_free_path_along_best_axis_1e-16_ohm_m2": 6.86, "resistivity_times_mean_free_path_along_worst_axis_1e-16_ohm_m2": 8.26}, "ground_state": {"method": "r²SCAN", "program": "dft", "energy_above_hull_meV_per_atom": 9, "magnetic_order": "none"}, "notes_on_the_results": {"notes": ["The plasma frequency is 9.64 eV along b, 8.53 along a and 8.37 along c, with a root mean square of 8.86. On their own k-mesh, these sums have 0.28 states per eV and atom at the Fermi level.", "The resistivity times λ is 6.86 × 10⁻¹⁶ Ω m² along b, 7.76 along a and 8.26 along c, with a harmonic mean of 7.58.", "The remaining notes are on the crystal's structure and ground state.", "Another structure of this formula, a measured one (COD 9008814) in space group Pm-3m, lies 7 meV per atom below the crystal."]}, "run_times": {"this_property": ["r²SCAN single point with band energies (8 atoms, 448 k-points, bands at 140 k-points): 32 s on 4 vCPUs (Intel Xeon).", "r²SCAN single point with band energies, 7 runs (8 atoms, 448 k-points): from 10 s (bands at 320 k-points) to 23 s (bands at 1,150 k-points) on 16 vCPUs (Intel Xeon), summing to 1.8 min.", "BoltzTraP2, band interpolation and Boltzmann transport, 4 runs (8 atoms): from 10 s (5 bands, 140 irreducible k-points) to 31 s (6 bands, 2,299 irreducible k-points) on 4 vCPUs, summing to 62 s.", "Together these used 35 vCPU-minutes."]}}